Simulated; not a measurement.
{"formula": "SrAu3Zn", "space_group": "I4mm", "property": "optical response and colour of a metal", "method": {"name": "r²SCAN", "program": "dft", "known_error": "In our tests on 21 metals, its reflectance near 633 nm missed the measured one by 4 percentage points in the median, but by 19 to 28 in copper, TiN and AuAl₂, and in an earlier test by 38 in VN."}, "notes": ["The spectrum is that of independent particles, without local fields or spin–orbit coupling. The free electrons' damping isn't calculated, but taken as 0.1 eV. The transitions between bands are smeared by 0.1 eV, and their lifetimes, which would smooth peaks and dips, are left out.", "A reflectance is a flat surface's at normal incidence, and the colour is that of its mirror reflection in daylight. They and ε are means over polarisations. The film is free-standing and has that mean ε, and the sunlight is AM1.5G. The sphere is far smaller than the wavelength, and a value for a range is a mean over photon energy. The dip is the lowest clear local minimum from 390 to 750 nm, and its place is only rough.", "r²SCAN puts the filled d bands of Au too high, so any transitions from them begin too low, in a true metal by some tenths of an eV.", "The lowest plasmon is taken as the first energy at which ε₁ rises through zero with an ε₂ under 2, or under 5 if that zero is sharp. The strongest peak of energy loss can lie far higher."], "structure": {"cell": {"a": 4.623, "c": 10.344}, "sites": [["Sr", "2a", 0, 0, 0], ["Au", "2a", 0, 0, 0.3986], ["Au", "4b", 0, 0.5, 0.2435], ["Zn", "2a", 0, 0, 0.6371]], "relaxed_in": "r²SCAN", "starting_structure": "a calculated one from the Alexandria database"}, "values": {"unscreened_plasma_energy_of_free_electrons_eV": 5.41, "least_unscreened_plasma_energy_over_polarisations_eV": 4.16, "polarisation_of_plasmon_and_onset": "across c", "lowest_plasmon_eV": 7.77, "interband_onset_eV": null, "reflectance_percent": {"450 nm": 63, "550 nm": 69, "633 nm": 67, "650 nm": 67}, "permittivity_at_633_nm": {"ε1": -12, "ε2": 17}, "dip_in_reflectance": {"wavelength_nm": 700, "reflectance_percent": 65}, "interband_ε2": {"0.5 eV": 46, "0.75 eV": 33, "1 eV": 22, "1.25 eV": 27, "1.5 eV": 26, "2 eV": 16, "3 eV": 5.2, "5 eV": 4.5}, "plasmonic_quality_−ε1/ε2_at_633_nm": 0.69, "colour_CIELAB": {"L*": 86, "a*": -3, "b*": 4, "C*": 5}, "sunlight_absorbed_by_an_opaque_piece_percent": 32, "daylight_through_a_10_nm_film_percent": 29, "width_of_hyperbolic_range_eV": 0.0, "absorption_of_a_small_sphere_in_water_um2_per_um3": {"400 to 700 nm": 27, "700 to 1350 nm": 4.7}, "mean_interband_ε2_from_800_to_2500_nm": 30}, "ground_state": {"method": "r²SCAN", "program": "dft", "energy_above_hull_meV_per_atom": 56, "magnetic_order": "none"}, "notes_on_the_results": {"notes": ["The free electrons' plasma energy is 5.41 eV (5.9 across c and 4.2 along c). The plasmon is given for light polarised across c, where the crystal conducts best. With the transitions between bands, the lowest plasmon lies at 7.77 eV, where that polarisation's ε₁ rises through zero and ε₂, with the free electrons' part, is 2.0. By axis, the lowest plasmons are: 7.77 eV across c and none under 8 eV (a zero at 0.92 eV is too damped) along c.", "Up to 8 eV, the mean ε₂ of the transitions between bands has a local peak of 36 at 1.4 eV. For light polarised across c, the ε₂ of the transitions between bands is already over 1 at 0.3 eV, the lowest energy that is looked at, so no onset is given. A clear window, in which it stays under 1 just above the plasmon, is looked for only where the plasmon lies under 5 eV.", "Between 0.5 and 5 eV, a small sphere of it in water absorbs with its most prominent peak at 3.24 eV, where its cross-section for each volume is 79 μm² per μm³ and ε is −2.8 + 2.8i for the polarisation that absorbs most. The sphere's plasmon needs ε₁ near −3.5 and a small ε₂.", "From 3.70 eV to 5.09 eV, ε₁ is negative for one polarisation and positive for another, and that is the widest of several such stretches. But to count as hyperbolic it has to be larger in size than ε₂ in both, and no such range is 0.05 eV wide. Within that stretch it comes nearest at 4.16 eV, where ε is −2.2 + 4.9i across c and 1.2 + 4.4i along c."]}, "run_times": {"this_property": ["r²SCAN single point with independent-particle optics (5 atoms, 600 k-points, 78 bands, k·p interpolation between the k-points): 75 s on 4 vCPUs (AMD EPYC)."]}}